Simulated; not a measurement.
{"material": "amorphous SiO₂/largely crystalline HfO₂ with an oxide layer of 75% Al and 25% Nb", "family": "dipole layers between amorphous silica and largely crystalline hafnia", "design": {"dopant": "Nb", "codopant": "Al", "share": 75}, "added_cations_1e14_per_cm2": {"Al": 5.44, "Nb": 1.81}, "method": "Learned potentials made this structure. NEP89 quenched the two films, and PET-MAD relaxed them, and then, with every mass set to 25 u, melted the middle of the stack at 5000 K, held it at 3200 K for 4.5 ps, cooled it to 1400 K in 9 ps and then to 100 K, and relaxed it. r²SCAN at 500 eV (PAW, Γ point, dipole correction) then relaxed it for up to 12 steps, towards 0.12 eV/Å. Atoms tagged 0 stayed where the potentials put them, and those tagged 2 moved as one body. The undoped stacks' and crystalline oxides' values were calculated beforehand in the DFT code, with the same PAW files. A threshold shift is the vacuum step of a blank, which is the same stack with a layer of HfO₂, less this stack's.", "check_against_measurements": "This method missed its check: for six elements, differences between mean shifts were 0.32 V off, where 0.25 was allowed and predicting no change gives 0.44. That supports a large change's direction, and not its size. The other quantities are unchecked. Measured with Al alone, in other stacks: +40 mV for each 10¹⁴/cm² (Suarez-Segovia et al., IEEE Electron Device Letters), and +0.12 V for 0.56 nm of its oxide (Zheng et al., IEEE Transactions on Electron Devices, 2022). No measured shift was compared for Nb.", "limits": "There is no silicon channel, gate metal or fixed charge, and the layer was put at the interface by hand. The potentials have no explicit long-range electrostatics. PET-MAD's energies favour large dipoles more than r²SCAN's do, so it probably exaggerates differences between layers. The slab's free faces can set its gap. The melt's height is fixed by an assumed volume for each oxide, which the added thickness mostly repeats.", "note": "This is one small glass. Its step scatters from glass to glass by 0.6 to 1.2 V, depending on the layer, so only the mean of many is a prediction. A state's shares are as the DFT code divides it among the atoms, and another division would give other shares.", "zero_of_the_shifts": "The blank only adds HfO₂ to HfO₂, which should shift nothing, yet its vacuum step lies 0.26 ± 0.05 V from that of the stack with no layer, for an unknown cause. So the zero of these shifts is unsure by about that much, and those from the blank were mostly more negative than the measured ones.", "threshold_shift_of_all_cells_V": {"mean": 0.291, "standard_error": 0.074, "cells": 128, "mean_from_the_stack_with_no_layer": 0.556}, "r2SCAN": {"vacuum_step_hafnia_less_silica_eV": -1.804, "slab_gap_eV": 3.277, "highest_filled_state_shares": {"O": 0.95, "Si": 0.0, "Hf": 0.01, "Al": 0.04, "Nb": 0.01}, "lowest_empty_state_shares": {"O": 0.3, "Si": 0.0, "Hf": 0.06, "Al": 0.0, "Nb": 0.63}, "threshold_shift_V": 0.829, "largest_force_left_eV_per_angstrom": 0.099, "dopants": {"Al": {"effective_coordination_number": 3.75, "oxygen_bond_angstrom": 1.767, "share_of_its_oxygens_on_Si": 0.31, "share_of_its_oxygens_on_Hf": 0.44}, "Nb": {"effective_coordination_number": 4.59, "oxygen_bond_angstrom": 1.928, "share_of_its_oxygens_on_Si": 0.0, "share_of_its_oxygens_on_Hf": 0.82}}, "Si_O_Si_bridges": 45, "oxygens_on_one_Si": 6, "O_O_bonds": 0}, "structure_from_the_learned_potentials": {"cell_angstrom": [10.5, 10.5, 29.0], "elements": "O O O O O O Si O Si Si Si O O O O O Si Si Si O O O O O O Si Si Si O O O Si O O O O Si O O O O Si O O O O Si Si O O Si Si O O Si O O O O O Si Si Si Si O O O Si O O O Si O O Hf O O Hf O Hf O O O Hf O Hf O O O O Hf O Hf Hf Hf Hf O O O O O O Hf O O O Hf O Hf O O O O Hf O O Hf Hf O O O Hf O O Hf O Hf O O O Hf Hf O O O Hf Hf O O O O Hf O O O O Al Al O O O O Nb Al O O O Al Nb O O O Al O O Al", "tags": "1011100110110100010100100110001000010111100100001000111100111110010101012111221222212211122121112112112221111211222212122112211221112212211122211111111111111111111111", "positions_angstrom": [[7.881, 2.691, 9.789], [5.072, 6.774, 6.551], [5.829, 5.928, 9.9], [8.058, 4.431, 11.833], [1.458, 8.167, 11.895], [7.881, 7.636, 6.214], [1.552, 8.604, 6.557], [5.944, 8.449, 10.885], [4.267, 5.507, 9.856], [4.148, 9.952, 6.389], [8.463, 0.185, 11.721], [3.51, 6.708, 10.662], [2.979, 3.093, 6.459], [3.705, 2.147, 12.437], [3.766, 5.393, 8.281], [9.77, 1.144, 8.646], [4.413, 2.364, 6.69], [5.898, 9.183, 12.332], [8.202, 1.289, 9.05], [4.138, 4.095, 10.647], [1.189, 4.68, 8.04], [5.832, 3.13, 6.382], [1.933, 0.206, 12.206], [2.469, 7.542, 7.421], [9.342, 5.638, 5.493], [1.967, 6.765, 11.174], [3.492, 0.624, 11.954], [9.357, 4.074, 5.94], [6.7, 7.83, 8.406], [0.802, 9.751, 7.42], [1.148, 6.699, 9.785], [0.252, 5.694, 8.901], [4.373, 0.968, 5.842], [9.897, 6.681, 7.901], [2.63, 5.498, 5.958], [8.066, 6.937, 10.684], [3.447, 0.871, 8.843], [8.617, 1.768, 12.059], [0.732, 9.838, 9.976], [6.13, 2.648, 11.71], [1.779, 5.554, 12.194], [7.42, 2.819, 6.662], [1.883, 1.278, 8.66], [4.897, 4.388, 13.207], [0.444, 3.66, 5.852], [4.423, 2.023, 8.278], [1.805, 4.212, 6.584], [0.62, 0.262, 8.66], [7.245, 10.062, 12.547], [3.784, 10.035, 7.982], [9.432, 7.019, 6.361], [6.34, 7.835, 6.828], [4.564, 10.062, 12.55], [9.81, 5.062, 10.086], [6.646, 7.32, 9.954], [5.996, 8.33, 16.175], [8.34, 2.939, 5.254], [7.462, 1.465, 7.595], [5.982, 8.105, 13.53], [3.776, 0.564, 10.366], [4.695, 3.364, 12.005], [8.929, 5.704, 11.316], [6.796, 7.761, 14.876], [3.541, 6.37, 7.006], [8.438, 3.956, 7.338], [7.996, 0.08, 10.126], [2.795, 9.296, 5.684], [7.676, 2.928, 11.379], [5.598, 9.187, 6.264], [9.848, 9.887, 12.122], [0.24, 7.899, 5.817], [0.885, 9.654, 11.562], [7.729, 3.045, 21.728], [0.804, 6.462, 14.74], [2.334, 6.685, 19.634], [5.91, 2.925, 18.203], [7.728, 10.046, 21.728], [3.89, 1.291, 22.225], [9.723, 6.231, 12.7], [1.225, 6.54, 23.32], [7.772, 1.293, 23.685], [10.257, 6.542, 21.926], [10.256, 3.042, 21.928], [7.535, 2.972, 19.608], [2.519, 4.791, 23.696], [1.225, 3.04, 23.321], [8.742, 8.276, 20.136], [0.254, 3.088, 18.459], [8.319, 2.215, 17.808], [7.772, 4.793, 23.683], [6.479, 3.04, 23.315], [3.624, 8.406, 19.931], [9.142, 4.792, 22.213], [1.958, 3.162, 19.644], [4.803, 4.697, 18.485], [7.401, 9.976, 19.57], [0.079, 1.291, 23.741], [3.473, 2.968, 18.307], [0.509, 9.081, 14.833], [5.333, 1.29, 23.746], [5.956, 10.367, 18.032], [3.539, 10.374, 17.979], [1.225, 10.04, 23.321], [0.078, 4.792, 23.742], [2.479, 6.544, 21.739], [8.863, 9.94, 18.179], [10.341, 5.046, 18.028], [6.228, 4.754, 19.951], [2.36, 6.291, 16.235], [10.255, 10.04, 21.93], [1.035, 8.338, 20.036], [3.66, 1.175, 20.15], [5.003, 10.041, 21.933], [6.479, 6.54, 23.314], [2.52, 1.294, 23.697], [5.332, 8.29, 23.746], [4.778, 8.587, 17.727], [9.142, 1.291, 22.213], [2.943, 8.374, 16.415], [2.477, 3.045, 21.738], [7.73, 6.545, 21.728], [7.462, 6.434, 19.544], [6.269, 1.261, 20.023], [2.52, 8.293, 23.695], [3.892, 8.29, 22.223], [6.316, 8.174, 19.222], [10.103, 8.334, 18.599], [5.332, 4.791, 23.746], [7.771, 8.292, 23.683], [8.79, 4.69, 19.836], [2.262, 10.019, 19.623], [10.137, 1.176, 18.242], [0.078, 8.29, 23.743], [5.003, 3.041, 21.933], [8.849, 4.52, 16.596], [6.479, 10.04, 23.315], [9.143, 8.291, 22.213], [1.136, 1.228, 19.733], [8.867, 1.302, 20.073], [6.644, 6.11, 14.962], [5.004, 6.54, 21.931], [3.89, 4.79, 22.224], [2.477, 10.047, 21.739], [3.555, 4.864, 20.092], [2.858, 0.368, 14.957], [8.415, 7.934, 14.816], [5.343, 4.79, 14.787], [7.338, 5.353, 16.396], [6.513, 3.814, 15.774], [1.08, 5.044, 19.738], [1.025, 6.932, 17.909], [1.373, 4.72, 16.814], [4.853, 1.355, 18.669], [0.645, 5.206, 13.444], [0.908, 9.861, 17.957], [0.588, 1.24, 16.274], [6.422, 5.855, 17.769], [7.997, 2.908, 16.213], [1.772, 9.959, 15.925], [4.005, 5.297, 15.769], [8.838, 2.089, 15.012], [3.731, 6.523, 18.084], [10.061, 7.68, 14.254], [0.592, 3.608, 14.034], [8.949, 6.708, 18.1], [0.015, 2.35, 15.0]]}, "structure_after_r2SCAN": {"cell_angstrom": [10.5, 10.5, 29.0], "elements": "O O O O O O Si O Si Si Si O O O O O Si Si Si O O O O O O Si Si Si O O O Si O O O O Si O O O O Si O O O O Si Si O O Si Si O O Si O O O O O Si Si Si Si O O O Si O O O Si O O Hf O O Hf O Hf O O O Hf O Hf O O O O Hf O Hf Hf Hf Hf O O O O O O Hf O O O Hf O Hf O O O O Hf O O Hf Hf O O O Hf O O Hf O Hf O O O Hf Hf O O O Hf Hf O O O O Hf O O O O Al Al O O O O Nb Al O O O Al Nb O O O Al O O Al", "tags": "1011100110110100010100100110001000010111100100001000111100111110010101012111221222212211122121112112112221111211222212122112211221112212211122211111111111111111111111", "positions_angstrom": [[7.819, 2.677, 9.781], [5.072, 6.774, 6.551], [5.781, 5.905, 9.905], [7.977, 4.395, 11.784], [1.4, 8.114, 11.88], [7.881, 7.636, 6.214], [1.552, 8.604, 6.557], [5.84, 8.462, 10.799], [4.224, 5.471, 9.857], [4.148, 9.952, 6.389], [8.388, 0.139, 11.692], [3.47, 6.628, 10.726], [2.979, 3.093, 6.459], [3.601, 2.105, 12.414], [3.766, 5.393, 8.281], [9.77, 1.144, 8.646], [4.413, 2.364, 6.69], [5.812, 9.132, 12.272], [8.202, 1.289, 9.05], [4.059, 4.016, 10.55], [1.189, 4.68, 8.04], [5.832, 3.13, 6.382], [1.866, 0.164, 12.143], [2.469, 7.542, 7.421], [9.342, 5.638, 5.493], [1.916, 6.708, 11.196], [3.425, 0.577, 11.932], [9.357, 4.074, 5.94], [6.7, 7.83, 8.406], [0.802, 9.751, 7.42], [1.145, 6.679, 9.784], [0.252, 5.694, 8.901], [4.373, 0.968, 5.842], [9.897, 6.681, 7.901], [2.63, 5.498, 5.958], [7.989, 6.936, 10.663], [3.447, 0.871, 8.843], [8.506, 1.726, 12.038], [0.705, 9.794, 9.944], [6.03, 2.641, 11.718], [1.648, 5.47, 12.176], [7.42, 2.819, 6.662], [1.883, 1.278, 8.66], [4.645, 4.423, 13.092], [0.444, 3.66, 5.852], [4.423, 2.023, 8.278], [1.805, 4.212, 6.584], [0.62, 0.262, 8.66], [7.179, 9.975, 12.506], [3.784, 10.035, 7.982], [9.432, 7.019, 6.361], [6.34, 7.835, 6.828], [4.501, 10.031, 12.546], [9.764, 5.057, 10.051], [6.573, 7.311, 9.932], [5.641, 8.03, 15.993], [8.34, 2.939, 5.254], [7.462, 1.465, 7.595], [5.857, 7.96, 13.373], [3.777, 0.543, 10.358], [4.565, 3.328, 11.945], [8.818, 5.668, 11.233], [6.557, 7.527, 14.75], [3.541, 6.37, 7.006], [8.438, 3.956, 7.338], [7.957, 0.061, 10.093], [2.795, 9.296, 5.684], [7.573, 2.889, 11.362], [5.598, 9.187, 6.264], [9.785, 9.868, 12.066], [0.24, 7.899, 5.817], [0.819, 9.596, 11.53], [7.1, 2.658, 21.375], [0.485, 6.114, 14.699], [1.739, 6.296, 19.325], [5.34, 2.519, 17.836], [7.099, 9.659, 21.376], [3.261, 0.905, 21.872], [9.598, 6.167, 12.627], [0.596, 6.154, 22.967], [7.143, 0.907, 23.332], [9.628, 6.156, 21.574], [9.627, 2.655, 21.576], [6.93, 2.602, 19.239], [1.89, 4.404, 23.344], [0.596, 2.654, 22.968], [8.166, 7.853, 19.748], [-0.327, 2.723, 18.146], [7.795, 1.898, 17.472], [7.143, 4.406, 23.33], [5.85, 2.653, 22.962], [3.0, 8.039, 19.645], [8.513, 4.405, 21.86], [1.397, 2.822, 19.266], [4.22, 4.286, 18.041], [6.827, 9.622, 19.227], [-0.55, 0.904, 23.388], [2.923, 2.495, 17.953], [0.275, 8.78, 14.622], [4.704, 0.903, 23.393], [5.37, 9.988, 17.74], [2.916, 9.984, 17.618], [0.596, 9.653, 22.968], [-0.551, 4.405, 23.39], [1.85, 6.158, 21.386], [8.274, 9.579, 17.824], [9.853, 4.681, 17.791], [5.617, 4.353, 19.612], [2.014, 5.893, 16.086], [9.626, 9.654, 21.577], [0.405, 7.946, 19.679], [3.072, 0.759, 19.809], [4.374, 9.654, 21.58], [5.85, 6.153, 22.961], [1.89, 0.907, 23.345], [4.703, 7.903, 23.393], [4.277, 8.21, 17.431], [8.513, 0.904, 21.86], [2.575, 7.943, 16.122], [1.848, 2.659, 21.385], [7.101, 6.158, 21.375], [6.829, 6.03, 19.218], [5.68, 0.912, 19.692], [1.891, 7.906, 23.342], [3.262, 7.904, 21.871], [5.728, 7.792, 18.947], [9.495, 7.953, 18.201], [4.703, 4.404, 23.393], [7.142, 7.906, 23.33], [8.208, 4.349, 19.448], [1.638, 9.621, 19.293], [9.587, 0.805, 17.896], [-0.551, 7.903, 23.39], [4.374, 2.654, 21.58], [8.614, 4.155, 16.223], [5.85, 9.653, 22.962], [8.514, 7.904, 21.86], [0.559, 0.858, 19.378], [8.266, 0.899, 19.716], [6.4, 5.891, 14.832], [4.374, 6.153, 21.579], [3.261, 4.404, 21.872], [1.848, 9.66, 21.386], [2.935, 4.432, 19.69], [2.633, 0.03, 14.774], [8.183, 7.686, 14.767], [5.105, 4.58, 14.714], [7.185, 5.19, 16.283], [6.269, 3.562, 15.528], [0.444, 4.684, 19.554], [0.456, 6.566, 17.583], [1.193, 4.325, 16.933], [4.256, 0.984, 18.342], [0.441, 4.982, 13.304], [0.306, 9.463, 17.633], [0.344, 0.946, 16.047], [5.907, 5.418, 17.464], [7.68, 2.616, 15.863], [1.502, 9.682, 15.744], [3.73, 4.82, 15.786], [8.621, 1.717, 14.796], [3.24, 6.217, 17.87], [9.802, 7.386, 14.14], [0.358, 3.372, 13.867], [8.278, 6.3, 17.58], [-0.222, 2.071, 14.79]]}, "run_times": ["melt and quench of 2 cells with the learned potential PET-MAD, 64 runs (166 atoms): 2,433 to 7,485 s each on 4 vCPUs (AMD EPYC, Intel Xeon).", "r²SCAN relaxation, 128 runs (166 atoms): 93 to 1,123 s each on 16 vCPUs (AMD EPYC, Intel Xeon).", "HSE06 single point, 4 runs (166 atoms): 483 to 681 s each on 16 vCPUs (AMD EPYC)."]}